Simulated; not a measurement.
{"case": "S in place of Si at the interface of C54-TiSi₂(311) on Si(111)", "method": "The results below are calculated by density functional theory, and not measured. Each follows the name of its functional. The learned potential PET-MAD relaxed 313 starting structures. From its lowest, undistorted sites, forms found in other regions and displacements of the best, r²SCAN in our DFT code (PAW, 500 eV, Gaussian smearing of 0.1 eV) relaxed 30 to 0.02 eV/Å on a shifted 3×2 k-mesh, and gave the listed sites' values on 6×4. The slab has a dipole correction. Its two ends are held, at the distance that PET-MAD's relaxation or else the clean cell gave, unless r²SCAN's stress across it was over 0.3 GPa and so reset that. HSE06, also in our DFT code, ran on the whole cell at r²SCAN's structures. Its value is its difference from r²SCAN on 4×3, added to r²SCAN's. Taking that on 3×2 instead moves the energies and shifts that are given by up to 0.01 eV. For 4 of HSE06's sites our DFT code warned that a state with a gap or unpaired electrons might lie lower, which wasn't pursued. Band edges are the bulk crystal's in the same functional, placed in the cell by the potential at its atoms. For the lower density, only each region's lowest site, and any undistorted rival of a distorted one, were relaxed again by r²SCAN in a wider cell, with spin where they had it and values on 2×3. The meshes leave a change of under about 0.03 eV between the densities unresolved. A site has spin only where a moment is given. Nothing has spin–orbit coupling.", "check_against_measurements": "This method failed its check against measurements: r²SCAN missed 14 segregation and partition energies at silicides and germanides by 0.46 eV (root mean square), against 0.28 eV for guessing zero, though nearly all of those rest on one study each and about half weren't at equilibrium. Its shifts at the lowest site missed 22 measured changes in the effective barrier, mostly at unknown densities of dopant, by 0.26 eV, against 0.29 eV for guessing no change, and had the right sign for only 11 of the 15 that were 0.1 eV or more. No measurement tested the segregation energy from the semiconductor's interior, which site is lowest, the barriers themselves, or any value in HSE06 or at the lower density.", "numerical_checks": "In 24 cases at contacts, r²SCAN single points in VASP came within 0.08 eV of our DFT code's for one segregation energy each and any shift, and a finer k-mesh moved those by up to 0.04 eV. A longer search found no lower site for that energy but for a form of Se in Si that only a dense sheet can take. A slab thinner by a fifth moved four dopants' energies at one contact by up to 0.07 eV from the semiconductor's interior and 0.13 eV from the metal's.", "limits": "This is one ordered interface at 0 K, with one dopant atom in each cell. It has no steps, dislocations, vacancies, clusters or second phases, which can dominate a real sample, and nothing tests whether so much of the dopant would dissolve.", "interface": "Calculated figures here are r²SCAN's, unless another method is named. C54-TiSi₂ (space group Fddd, with a = 8.23, b = 4.78 and c = 8.52 Å before straining) is laid with its (311) face on Si(111), and its [−1 2 1] direction along the semiconductor's [1 0 −1]. The semiconductor has r²SCAN's own lattice, and the contact is strained to fit it, by +1.2% along that direction and +4.1% across it, with a shear strain of 0.7%. That leaves it under a mean tension of 6.1 GPa, which a relaxed film lacks. That stress lowers a dopant's energy inside the contact by about 0.19 eV for each 5 Å³ that it adds, and does the opposite for one that shrinks the crystal. This orientation was picked because it fits a small cell, and needn't be the one in which a real film grows. The Si ends in a plane of 6 Si. The next plane has 8 Si and 4 Ti, and the one over it 8 Si and 4 Ti. The bonds from the semiconductor to the contact, up to 1.2 times the sum of the covalent radii, are 10 Si–Ti of 2.58 to 3.19 Å and 5 Si–Si of 2.35 to 2.54 Å. The slab has 29 Å of the semiconductor under 14 Å of the contact. The contact's far face is held on the strained crystal's sites, and is bare. Hydrogen closes every bond of the semiconductor's far face. The learned potential PET-MAD searched over where each crystal ends and how the two lie, with single atoms of Ti and Si added or removed, and r²SCAN relaxed 10 of its lowest structures. The lowest of those was taken. Short anneals with that potential then found no lower arrangement of the same atoms. The search may have missed a lower structure, and kept only abrupt ones, so any mixing or further reaction of the two crystals is left out. The structure wasn't compared with a measured one.", "definitions": "The segregation energy is that of the cell with S on the lowest site found at the interface, less that with it on the lowest found in one side's interior, both in place of Si. It is negative where the dopant prefers the interface, which reaches from about 4.6 Å under the boundary to 4.5 Å over it. The boundary is the height at which Si, below, meets C54-TiSi₂. The energies in sites count from that lowest site at the interface. Every cell is neutral and has one dopant, so in an interior too the dopants form a sheet. Its carriers can pass to the other side, 1 to 2 nm away, so that reference isn't a bulk crystal's at a set Fermi level. The shift is the doped cell's barrier for electrons less the clean cell's, from the electrostatic potential at the deep atoms of each side, so that it includes any band bending in the first 1 to 2 nm. The barrier for holes changes by as much the other way. A barrier lies between the Fermi level and a band edge of bulk Si, and is negative where the Fermi level is in that band. S was also tried in place of Ti or as an interstitial, with DFT only where the potential put that near the lowest. Sites that replace different atoms are compared at the chemical potentials that the crystals Si and TiSi₂ set.", "warnings": ["In r²SCAN the fit leaves C54-TiSi₂ under a mean tension of 6.1 GPa, which can move a misfitting dopant's energy there by tenths of an eV from a relaxed film's.", "Some of these results are doubtful; see the notes after them."], "dopant_density_in_1e14_per_cm2": 1.3, "segregation_energy_eV": {"from the interior of Si": {"r2SCAN": null, "HSE06": null}, "from the interior of C54-TiSi₂": {"r2SCAN": -0.68, "HSE06": -0.72}}, "electron_barrier_shift_eV": {"r2SCAN": -0.03, "HSE06": -0.03}, "lowest_site_at_the_interface": {"relaxed_in": "r2SCAN", "place": "the first atomic layer of C54-TiSi₂", "sort": "in place of Si", "height_over_the_boundary_A": 1.0, "neighbours": "2 Si at 2.43 to 2.58 Å and 3 Ti at 2.46 to 2.60 Å", "replaces_atom": 132}, "partition_energy_eV": {"inside C54-TiSi₂ less inside Si": {"r2SCAN": null, "HSE06": null}}, "barriers_eV": {"r2SCAN": {"clean": {"for electrons": 0.29, "for holes": 0.49}, "doped": {"for electrons": 0.26, "for holes": 0.52}}, "HSE06": {"clean": {"for electrons": 0.42, "for holes": 0.73}, "doped": {"for electrons": 0.39, "for holes": 0.76}}}, "at_a_lower_density_in_r2SCAN": {"dopant_density_in_1e14_per_cm2": 0.43, "segregation_energy_eV": {"from the interior of Si": -2.47, "from the interior of C54-TiSi₂": -0.65}, "electron_barrier_shift_eV": -0.01, "neighbours_at_the_interface": "3 Ti at 2.45 to 2.60 Å and 2 Si at 2.45 to 2.56 Å"}, "sites": [{"relaxed_in": "r2SCAN", "place": "the interior of Si", "sort": "in place of Si", "height_over_the_boundary_A": -14.6, "neighbours": "2 Si at 2.19 to 2.20 Å", "replaces_atom": 52, "an_atom_beside_it_bonds_to_one_beside_its_copy_in_the_next_cell": true, "largest_move_of_another_atom_A": 0.8, "counts_as_the_interface": false, "energy_eV": {"r2SCAN": 1.97, "HSE06": 1.94}, "raises_the_upper_ends_levels_against_the_lowers_by_eV": {"r2SCAN": 0.12}}, {"relaxed_in": "r2SCAN", "place": "the sixth atomic layer of Si", "sort": "in place of Si", "height_over_the_boundary_A": -8.4, "neighbours": "2 Si at 2.19 Å", "replaces_atom": 83, "an_atom_beside_it_bonds_to_one_beside_its_copy_in_the_next_cell": true, "largest_move_of_another_atom_A": 0.8, "counts_as_the_interface": false, "energy_eV": {"r2SCAN": 1.85}, "raises_the_upper_ends_levels_against_the_lowers_by_eV": {"r2SCAN": 0.11}}, {"relaxed_in": "r2SCAN", "place": "the third atomic layer of Si", "sort": "in place of Si", "height_over_the_boundary_A": -4.4, "neighbours": "3 Si at 2.32 to 2.39 Å", "replaces_atom": 104, "largest_move_of_another_atom_A": 1.0, "counts_as_the_interface": true, "energy_eV": {"r2SCAN": 1.38, "HSE06": 1.42}, "electron_barrier_shift_eV": {"r2SCAN": -0.24, "HSE06": -0.34}}, {"relaxed_in": "r2SCAN", "place": "the second atomic layer of Si", "sort": "in place of Si", "height_over_the_boundary_A": -2.2, "neighbours": "3 Si at 2.20 to 2.43 Å", "replaces_atom": 117, "moved_off_that_site_A": 0.5, "counts_as_the_interface": true, "energy_eV": {"r2SCAN": 0.34}, "electron_barrier_shift_eV": {"r2SCAN": -0.13}}, {"relaxed_in": "r2SCAN", "place": "the first atomic layer of Si", "sort": "in place of Si", "height_over_the_boundary_A": -1.4, "neighbours": "3 Si at 2.30 to 2.54 Å and 1 Ti at 2.54 Å", "replaces_atom": 106, "moved_off_that_site_A": 0.4, "counts_as_the_interface": true, "energy_eV": {"r2SCAN": 0.82}, "electron_barrier_shift_eV": {"r2SCAN": -0.09}}, {"relaxed_in": "r2SCAN", "place": "the first atomic layer of C54-TiSi₂", "sort": "in place of Si", "height_over_the_boundary_A": 0.7, "neighbours": "2 Si at 2.21 to 2.29 Å and 2 Ti at 2.47 to 2.63 Å", "replaces_atom": 150, "moved_off_that_site_A": 0.5, "counts_as_the_interface": true, "energy_eV": {"r2SCAN": 0.4}, "electron_barrier_shift_eV": {"r2SCAN": -0.08}}, {"relaxed_in": "r2SCAN", "place": "the first atomic layer of C54-TiSi₂", "sort": "in place of Si", "height_over_the_boundary_A": 1.0, "neighbours": "2 Si at 2.43 to 2.58 Å and 3 Ti at 2.46 to 2.60 Å", "replaces_atom": 132, "counts_as_the_interface": true, "energy_eV": {"r2SCAN": 0.0, "HSE06": 0.0}, "electron_barrier_shift_eV": {"r2SCAN": -0.03, "HSE06": -0.03}}, {"relaxed_in": "r2SCAN", "place": "the first atomic layer of C54-TiSi₂", "sort": "in place of Si", "height_over_the_boundary_A": 1.4, "neighbours": "1 Si at 2.39 Å and 4 Ti at 2.48 to 2.69 Å", "replaces_atom": 130, "counts_as_the_interface": true, "energy_eV": {"r2SCAN": 0.21}, "electron_barrier_shift_eV": {"r2SCAN": 0.02}}, {"relaxed_in": "r2SCAN", "place": "the interior of C54-TiSi₂", "sort": "in place of Si", "height_over_the_boundary_A": 8.1, "neighbours": "5 Ti at 2.49 to 2.72 Å", "replaces_atom": 166, "counts_as_the_interface": false, "energy_eV": {"r2SCAN": 0.72}}, {"relaxed_in": "r2SCAN", "place": "the interior of C54-TiSi₂", "sort": "in place of Si", "height_over_the_boundary_A": 9.9, "neighbours": "5 Ti at 2.49 to 2.72 Å", "replaces_atom": 174, "counts_as_the_interface": false, "energy_eV": {"r2SCAN": 0.68, "HSE06": 0.72}}], "change_in_an_electrons_potential_energy": {"about": "In r²SCAN, with the dopant on that lowest site: the median over the other atoms in slices of 4 Å, against the deep atoms of Si.", "height_over_the_boundary_A": [-30, -27, -23, -18, -14, -10, -6, -1, 2, 6, 9, 14], "eV": [0.0, 0.0, 0.0, 0.0, 0.0, 0.0, 0.0, 0.01, 0.0, 0.02, 0.02, 0.03]}, "why_null": ["For r²SCAN's segregation energy from Si, HSE06's segregation energy from Si, r²SCAN's partition energy and HSE06's partition energy: a site's form may exist only in a dense sheet, and no wider cell bore it out."], "structures": {"about": "Cartesian positions in Å, both relaxed in r²SCAN. The doped one has the lowest site at the interface, and began from PET-MAD's relaxed structure. Atoms count from 1.", "cell": [[-7.6993, 0.0, 0.0], [1.9248, -10.0016, 0.0], [0.0, 0.0, 59.6042]], "boundary_z": 38.16, "held_atoms": [1, 2, 8, 9, 15, 16, 22, 23, 29, 30, 36, 37, 43, 44, 45, 46, 47, 48, 181, 182, 183, 184, 185, 186, 205, 206, 207, 208, 209, 210], "clean": ["Si -0.005 -6.665 7.995", "Si -5.780 -5.554 8.754", "Si -5.777 -5.553 11.109", "Si -3.852 -4.442 11.896", "Si -3.850 -4.442 14.253", "Si -1.925 -3.331 15.039", "Si -1.923 -3.331 17.396", "Si -1.930 -3.331 7.995", "Si -0.005 -2.219 8.755", "Si -0.002 -2.219 11.110", "Si -5.777 -1.108 11.897", "Si -5.774 -1.108 14.254", "Si -1.925 -9.999 15.041", "Si -1.922 -9.998 17.399", "Si -3.855 -6.665 7.995", "Si -1.930 -5.553 8.755", "Si -1.927 -5.553 11.110", "Si -0.002 -4.443 11.897", "Si 0.000 -4.442 14.254", "Si -5.774 -3.331 15.040", "Si -5.772 -3.331 17.397", "Si -5.780 -3.331 7.995", "Si -3.855 -2.220 8.755", "Si -3.852 -2.219 11.110", "Si -1.927 -1.108 11.897", "Si -1.925 -1.108 14.254", "Si 1.925 -9.999 15.040", "Si 1.927 -9.998 17.398", "Si 1.920 -9.999 7.996", "Si -3.855 -8.887 8.755", "Si -3.852 -8.887 11.110", "Si -1.927 -7.776 11.897", "Si -1.925 -7.776 14.254", "Si 0.000 -6.665 15.041", "Si 0.003 -6.665 17.399", "Si -1.930 -9.999 7.996", "Si -0.005 -8.887 8.755", "Si -0.002 -8.887 11.110", "Si -5.777 -7.776 11.897", "Si -5.775 -7.776 14.254", "Si -3.849 -6.665 15.040", "Si -3.847 -6.664 17.398", "H -0.006 -6.665 6.500", "H -1.930 -3.330 6.500", "H -3.855 -6.665 6.500", "H -5.780 -3.330 6.500", "H 1.920 -9.999 6.501", "H -1.930 -9.998 6.501", "Si 0.002 -2.221 18.182", "Si 0.005 -2.221 20.539", "Si -5.770 -1.110 21.323", "Si -5.767 -1.110 23.679", "Si -1.918 -10.000 24.461", "Si -3.841 0.002 26.814", "Si 0.009 -8.898 27.601", "Si 0.013 -8.905 29.954", "Si -5.770 -7.782 30.723", "Si 0.003 -8.887 18.186", "Si 0.005 -8.887 20.544", "Si -5.769 -7.776 21.330", "Si -5.766 -7.776 23.689", "Si -3.843 -6.662 24.479", "Si -3.843 -6.660 26.840", "Si -1.912 -5.556 27.627", "Si -1.909 -5.555 29.989", "Si 0.002 -4.428 30.797", "Si -3.847 -2.221 18.183", "Si -3.844 -2.221 20.540", "Si -1.919 -1.110 21.326", "Si -1.917 -1.111 23.683", "Si 0.009 0.000 24.467", "Si -7.688 -0.001 26.822", "Si -3.839 -8.890 27.604", "Si -3.837 -8.890 29.958", "Si -1.905 -7.797 30.741", "Si -3.847 -8.887 18.184", "Si -3.845 -8.887 20.542", "Si -1.921 -7.775 21.329", "Si -1.920 -7.774 23.686", "Si 0.007 -6.666 24.473", "Si 0.008 -6.667 26.831", "Si -5.773 -5.549 27.622", "Si -5.778 -5.544 29.981", "Si -3.842 -4.434 30.739", "Si -5.771 -5.554 18.186", "Si -5.769 -5.553 20.544", "Si -3.844 -4.442 21.332", "Si -3.841 -4.440 23.691", "Si -1.914 -3.332 24.478", "Si -1.910 -3.331 26.839", "Si 0.013 -2.216 27.630", "Si 0.019 -2.213 29.995", "Si -5.746 -1.100 30.770", "Si -1.922 -5.553 18.185", "Si -1.920 -5.552 20.543", "Si 0.005 -4.442 21.329", "Si 0.008 -4.442 23.688", "Si -5.767 -3.329 24.475", "Si -5.765 -3.327 26.835", "Si -3.836 -2.214 27.612", "Si -3.829 -2.212 29.968", "Si -1.910 -1.112 30.788", "Si -5.774 -7.790 33.065", "Si -3.840 -6.678 33.782", "Si -3.822 -6.613 36.098", "Si -1.895 -5.645 37.032", "Si -0.009 -4.413 33.170", "Si -5.750 -3.319 33.932", "Si -5.720 -3.273 36.301", "Si -3.899 -2.225 37.466", "Si -1.898 -7.793 33.095", "Si 0.013 -6.664 33.854", "Si 0.045 -6.677 36.198", "Si -5.753 -5.545 36.970", "Si -3.858 -4.438 33.085", "Si -1.975 -3.354 33.979", "Si -1.959 -3.311 36.371", "Si 0.027 -2.187 37.013", "Si -5.744 -1.105 33.135", "Si -3.814 -0.003 33.952", "Si -3.743 -0.004 36.336", "Si 0.174 -8.879 37.071", "Si -1.901 -1.131 33.165", "Si -5.744 -9.991 33.901", "Si -5.620 -9.974 36.257", "Si -3.748 -8.755 37.034", "Ti -0.585 -0.309 39.518", "Ti -2.727 -4.400 39.128", "Si -2.671 -1.862 39.653", "Si -5.151 -3.692 39.618", "Si -0.505 -2.902 39.192", "Si -5.870 -1.144 39.292", "Ti -2.636 -8.344 41.699", "Ti -6.647 -2.582 41.297", "Si -4.844 -9.995 41.819", "Si -1.324 -1.669 41.788", "Si -4.409 -0.908 41.263", "Si -0.223 -9.242 41.332", "Ti 1.183 -6.410 44.045", "Ti -2.875 -0.623 43.548", "Si -1.046 -8.055 44.082", "Si -3.338 -9.756 44.017", "Si 1.277 -8.969 43.523", "Si -4.125 -7.315 43.566", "Ti 0.369 -5.284 39.558", "Ti -1.804 -9.588 38.938", "Si -1.866 -6.865 39.484", "Si -4.200 -8.688 39.406", "Si 0.282 -7.881 39.244", "Si -4.886 -6.035 39.141", "Ti -3.541 -3.333 41.757", "Ti -5.676 -7.571 41.178", "Si -5.774 -5.000 41.865", "Si -0.390 -6.683 41.729", "Si -3.433 -5.894 41.279", "Si -1.154 -4.240 41.383", "Ti 0.225 -1.395 44.049", "Ti -1.895 -5.629 43.549", "Si -2.006 -3.050 44.100", "Si -4.299 -4.763 44.017", "Si 0.313 -3.971 43.532", "Si -5.082 -2.299 43.587", "Ti -2.744 -4.474 46.310", "Ti -4.871 -8.693 45.804", "Si -4.969 -6.126 46.361", "Si 0.439 -7.808 46.278", "Si -2.665 -7.044 45.759", "Si -0.352 -5.357 45.844", "Ti -6.671 -2.546 48.572", "Ti -1.094 -6.762 48.063", "Si -1.200 -4.192 48.609", "Si -3.480 -5.863 48.547", "Si -6.568 -5.115 48.041", "Si -4.277 -3.416 48.095", "Ti -2.899 -0.589 50.856", "Ti -5.016 -4.821 50.359", "Si -5.063 -2.253 50.893", "Si 0.284 -3.974 50.809", "Si -2.791 -3.169 50.309", "Si -0.483 -1.494 50.405", "Ti -4.902 -8.685 53.062", "Ti -1.255 -2.908 52.556", "Si -1.350 -0.335 53.104", "Si -3.643 -2.025 53.033", "Si -6.732 -1.256 52.513", "Si -2.514 -9.568 52.584", "Ti -1.781 -9.472 46.307", "Ti -5.828 -3.692 45.814", "Si -5.926 -1.121 46.362", "Si -0.515 -2.813 46.288", "Si -3.613 -2.041 45.768", "Si -1.316 -0.356 45.839", "Ti -5.710 -7.545 48.574", "Ti -2.056 -1.761 48.064", "Si -0.240 -9.191 48.608", "Si -4.445 -0.860 48.547", "Si -7.531 -0.113 48.039", "Si -3.319 -8.417 48.092", "Ti -1.937 -5.592 50.855", "Ti -4.053 -9.821 50.362", "Si -4.098 -7.254 50.894", "Si 1.243 -8.979 50.807", "Si -1.828 -8.170 50.308", "Si 0.481 -6.492 50.409", "Ti -5.864 -3.684 53.062", "Ti -0.293 -7.909 52.556", "Si -0.388 -5.336 53.104", "Si -2.681 -7.026 53.033", "Si -5.769 -6.257 52.513", "Si -3.476 -4.567 52.584"], "doped": ["Si -0.005 -6.665 7.954", "Si -5.780 -5.554 8.713", "Si -5.776 -5.562 11.068", "Si -3.851 -4.452 11.855", "Si -3.848 -4.459 14.212", "Si -1.923 -3.349 14.997", "Si -1.920 -3.356 17.354", "Si -1.930 -3.331 7.955", "Si -0.005 -2.219 8.714", "Si -0.001 -2.228 11.069", "Si -5.776 -1.118 11.856", "Si -5.773 -1.125 14.213", "Si -1.923 -10.016 14.999", "Si -1.920 -10.023 17.357", "Si -3.855 -6.665 7.954", "Si -1.930 -5.553 8.714", "Si -1.926 -5.562 11.069", "Si -0.001 -4.452 11.855", "Si 0.002 -4.459 14.212", "Si -5.772 -3.349 14.998", "Si -5.769 -3.356 17.355", "Si -5.780 -3.331 7.954", "Si -3.855 -2.220 8.714", "Si -3.851 -2.228 11.069", "Si -1.926 -1.118 11.855", "Si -1.923 -1.125 14.212", "Si 1.927 -10.016 14.999", "Si 1.929 -10.023 17.356", "Si 1.920 -9.999 7.955", "Si -3.855 -8.887 8.714", "Si -3.851 -8.896 11.069", "Si -1.926 -7.786 11.856", "Si -1.923 -7.792 14.213", "Si 0.002 -6.682 15.000", "Si 0.005 -6.689 17.358", "Si -1.930 -9.999 7.955", "Si -0.005 -8.887 8.714", "Si -0.002 -8.896 11.069", "Si -5.776 -7.786 11.856", "Si -5.773 -7.792 14.213", "Si -3.848 -6.682 14.999", "Si -3.845 -6.689 17.357", "H -0.006 -6.665 6.459", "H -1.930 -3.330 6.460", "H -3.855 -6.665 6.459", "H -5.780 -3.330 6.459", "H 1.920 -9.999 6.460", "H -1.930 -9.998 6.460", "Si 0.005 -2.246 18.140", "Si 0.008 -2.253 20.497", "Si -5.766 -1.144 21.281", "Si -5.763 -1.151 23.637", "Si -1.914 -10.042 24.419", "Si -3.837 -0.048 26.773", "Si 0.015 -8.948 27.557", "Si 0.019 -8.963 29.910", "Si -5.764 -7.843 30.683", "Si 0.005 -8.913 18.144", "Si 0.008 -8.920 20.502", "Si -5.765 -7.810 21.288", "Si -5.762 -7.817 23.646", "Si -3.838 -6.706 24.436", "Si -3.836 -6.712 26.795", "Si -1.906 -5.607 27.585", "Si -1.903 -5.615 29.946", "Si 0.015 -4.493 30.747", "Si -3.844 -2.246 18.141", "Si -3.841 -2.253 20.498", "Si -1.916 -1.144 21.284", "Si -1.913 -1.152 23.641", "Si 0.013 -0.043 24.424", "Si -7.683 -0.052 26.780", "Si -3.834 -8.943 27.564", "Si -3.832 -8.952 29.919", "Si -1.899 -7.857 30.698", "Si -3.845 -8.913 18.142", "Si -3.842 -8.920 20.499", "Si -1.918 -7.809 21.285", "Si -1.915 -7.816 23.642", "Si 0.010 -6.708 24.429", "Si 0.012 -6.718 26.786", "Si -5.767 -5.602 27.572", "Si -5.770 -5.609 29.928", "Si -3.840 -4.497 30.691", "Si -5.769 -5.579 18.144", "Si -5.766 -5.586 20.503", "Si -3.841 -4.475 21.290", "Si -3.837 -4.482 23.650", "Si -1.911 -3.373 24.438", "Si -1.906 -3.380 26.799", "Si 0.018 -2.267 27.591", "Si 0.024 -2.272 29.958", "Si -5.742 -1.161 30.740", "Si -1.920 -5.579 18.143", "Si -1.917 -5.585 20.501", "Si 0.008 -4.476 21.288", "Si 0.012 -4.483 23.646", "Si -5.763 -3.371 24.434", "Si -5.760 -3.377 26.793", "Si -3.832 -2.265 27.573", "Si -3.827 -2.270 29.930", "Si -1.907 -1.169 30.746", "Si -5.767 -7.857 33.027", "Si -3.829 -6.748 33.742", "Si -3.817 -6.703 36.060", "Si -1.898 -5.728 37.006", "Si 0.017 -4.490 33.116", "Si -5.737 -3.387 33.906", "Si -5.706 -3.356 36.283", "Si -3.783 -2.339 37.299", "Si -1.890 -7.863 33.051", "Si 0.019 -6.737 33.820", "Si 0.037 -6.760 36.167", "Si -5.750 -5.633 36.923", "Si -3.856 -4.510 33.035", "Si -1.954 -3.432 33.882", "Si -1.922 -3.431 36.256", "Si 0.011 -2.286 36.938", "Si -5.738 -1.170 33.109", "Si -3.808 -0.065 33.924", "Si -3.753 -0.090 36.316", "Si 0.149 -8.952 37.074", "Si -1.896 -1.192 33.122", "Si -5.741 -10.055 33.871", "Si -5.650 -10.055 36.231", "Si -3.772 -8.838 37.005", "Ti -0.566 -0.315 39.536", "Ti -2.714 -4.428 39.103", "Si -2.717 -1.867 39.625", "Si -5.105 -3.814 39.663", "Si -0.569 -2.917 39.110", "S -5.929 -1.005 39.191", "Ti -2.630 -8.333 41.723", "Ti -6.635 -2.510 41.188", "Si -4.828 -9.956 41.906", "Si -1.331 -1.659 41.761", "Si -4.429 -0.886 41.286", "Si -0.223 -9.233 41.347", "Ti 1.184 -6.391 44.042", "Ti -2.860 -0.612 43.561", "Si -1.053 -8.038 44.090", "Si -3.332 -9.742 44.020", "Si 1.268 -8.955 43.537", "Si -4.127 -7.301 43.579", "Ti 0.371 -5.290 39.565", "Ti -1.856 -9.580 38.980", "Si -1.857 -6.874 39.482", "Si -4.180 -8.594 39.418", "Si 0.280 -7.897 39.238", "Si -4.893 -6.095 39.089", "Ti -3.542 -3.306 41.740", "Ti -5.685 -7.566 41.195", "Si -5.790 -4.982 41.879", "Si -0.385 -6.671 41.730", "Si -3.446 -5.880 41.280", "Si -1.161 -4.223 41.367", "Ti 0.218 -1.385 44.051", "Ti -1.896 -5.622 43.541", "Si -2.005 -3.040 44.096", "Si -4.299 -4.755 44.006", "Si 0.315 -3.949 43.536", "Si -5.080 -2.291 43.590", "Ti -2.742 -4.460 46.308", "Ti -4.870 -8.681 45.815", "Si -4.966 -6.113 46.363", "Si 0.443 -7.800 46.282", "Si -2.657 -7.029 45.761", "Si -0.351 -5.347 45.843", "Ti -6.671 -2.537 48.574", "Ti -1.091 -6.755 48.064", "Si -1.199 -4.184 48.609", "Si -3.478 -5.854 48.546", "Si -6.567 -5.106 48.037", "Si -4.280 -3.410 48.093", "Ti -2.898 -0.585 50.857", "Ti -5.015 -4.819 50.361", "Si -5.065 -2.251 50.892", "Si 0.284 -3.972 50.808", "Si -2.790 -3.165 50.312", "Si -0.483 -1.490 50.409", "Ti -4.902 -8.685 53.062", "Ti -1.255 -2.908 52.556", "Si -1.350 -0.335 53.104", "Si -3.643 -2.025 53.033", "Si -6.732 -1.256 52.513", "Si -2.514 -9.568 52.584", "Ti -1.785 -9.462 46.303", "Ti -5.827 -3.682 45.806", "Si -5.931 -1.111 46.369", "Si -0.513 -2.797 46.287", "Si -3.617 -2.031 45.763", "Si -1.317 -0.348 45.845", "Ti -5.708 -7.538 48.571", "Ti -2.055 -1.757 48.066", "Si -0.239 -9.186 48.610", "Si -4.442 -0.855 48.549", "Si -7.530 -0.106 48.046", "Si -3.316 -8.408 48.095", "Ti -1.936 -5.589 50.855", "Ti -4.052 -9.818 50.363", "Si -4.099 -7.249 50.893", "Si 1.244 -8.975 50.807", "Si -1.828 -8.166 50.308", "Si 0.480 -6.489 50.407", "Ti -5.864 -3.684 53.062", "Ti -0.293 -7.909 52.556", "Si -0.388 -5.336 53.104", "Si -2.681 -7.026 53.033", "Si -5.769 -6.257 52.513", "Si -3.476 -4.567 52.584"]}, "notes_on_the_results": {"warnings": ["On some of the other sites r²SCAN's Fermi level reaches a band edge, which limits their shifts.", "On one or more of the main sites, an atom beside S bonds to one beside its copy in the next cell. A lone dopant may not be able to take that form, so any values at the lower density are the better guide."]}, "run_times": ["r²SCAN relaxation in our DFT code, 36 runs (210 to 211 atoms): 232 to 754 s each on 16 vCPUs (AMD EPYC, Intel Xeon).", "search of the dopant's sites with the learned potential PET-MAD (210 atoms): 875 s on 16 vCPUs (AMD EPYC).", "r²SCAN single point in our DFT code, 25 runs (2 to 210 atoms): 3 to 601 s each on 16 vCPUs (AMD EPYC).", "HSE06 single point in our DFT code, 5 runs (210 atoms): 296 to 723 s each on 60 vCPUs (AMD EPYC, Intel Xeon).", "HSE06 single point in our DFT code, 5 runs (210 atoms): 208 to 426 s each on 32 vCPUs (AMD EPYC).", "r²SCAN relaxation in our DFT code, 4 runs (630 atoms): 767 to 1,731 s each on 60 vCPUs (AMD EPYC, Intel Xeon).", "r²SCAN single point in our DFT code, 4 runs (630 atoms): 330 to 977 s each on 60 vCPUs (AMD EPYC, Intel Xeon).", "r²SCAN band edges of a bulk crystal in our DFT code, 2 runs (2 atoms): 5 s each on 16 vCPUs (AMD EPYC).", "HSE06 band edges of a bulk crystal in our DFT code (2 atoms): 7 s on 16 vCPUs (AMD EPYC)."]}